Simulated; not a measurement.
{"formula": "In2Te2Se", "space_group": "I4_1md", "property": "Raman spectrum", "method": {"name": "harmonic modes at Γ, from force constants by displacements in r²SCAN+rVV10, and Born charges and Raman tensors by perturbation theory in r²SCAN, with Placzek's formula for a powder's areas at 532 nm and 300 K, off resonance", "program": "The DFT code, with our own scripts for the modes, their symmetries and their areas", "known_error": "In our tests on 40 insulators, half of 110 measured Raman lines were met within 1.4%, and nine in ten within 7%; the line of largest area was the one that is measured strongest in 8 of 10 crystals (whose spectra we took from memory), and no efficiency was set against a measured one."}, "notes": ["Strongest means of largest area. Widths aren't calculated, and a narrow line may stand taller.", "Only a few kinds of bond are examined in naming a mode's motion, so it may also stretch others.", "Wavevectors q are in the reciprocal axes of the conventional cell.", "The values leave out spin–orbit coupling.", "The remaining notes are on the crystal's structure and ground state.", "The gap in r²SCAN+rVV10 is typically 20 to 30% too narrow, by our tests.", "With spin–orbit coupling a gap in r²SCAN+rVV10 is usually too narrow, so it needn't be nearer the real one than the gap without."], "caution": "Some of these results are doubtful; see the notes after them.", "structure": {"cell": {"a": 7.917, "c": 12.769}, "sites": [["In", "8b", 0, 0.2413, 0], ["Te", "8b", 0, 0.2371, 0.2191], ["Se", "4a", 0, 0, 0.6315]], "relaxed_in": "r²SCAN+rVV10", "starting_structure": "a calculated one from the Alexandria database"}, "values": {"lines_allowed_by_symmetry": 18, "strongest_line_cm-1": 137, "strongest_line_percent_of_area": 43, "strongest_line_efficiency_1e-9_per_cm_per_sr": 4300, "total_efficiency_1e-9_per_cm_per_sr": 10000, "lines": [{"frequency_cm-1": 26, "symmetry": "B2", "area_percent_of_strongest": null, "kinetic_energy_and_motion": "Te 56%, In 44%"}, {"frequency_cm-1": 30, "symmetry": "E", "area_percent_of_strongest": null, "kinetic_energy_and_motion": "Se 53%, In 26%, Te 21%"}, {"frequency_cm-1": 37, "symmetry": "E", "area_percent_of_strongest": null, "kinetic_energy_and_motion": "In 38%, Se 35%, Te 27%"}, {"frequency_cm-1": 52, "symmetry": "E", "area_percent_of_strongest": "<1", "kinetic_energy_and_motion": "Te 53%, In 27%, Se 19%"}, {"frequency_cm-1": 52, "symmetry": "B1", "area_percent_of_strongest": 1, "kinetic_energy_and_motion": "In 39%, Se 32%, Te 28%"}, {"frequency_cm-1": 83, "symmetry": "A1", "area_percent_of_strongest": 34, "kinetic_energy_and_motion": "In 48%, Te 33%, Se 19%"}, {"frequency_cm-1": 110, "symmetry": "B1", "area_percent_of_strongest": 13, "kinetic_energy_and_motion": "Te 57%, In 34%"}, {"frequency_cm-1": 124, "symmetry": "B2", "area_percent_of_strongest": "<1", "kinetic_energy_and_motion": "In 56%, Te 44%"}, {"frequency_cm-1": 129, "symmetry": "E", "area_percent_of_strongest": 8, "kinetic_energy_and_motion": "Te 54%, In 40%"}, {"frequency_cm-1": 137, "symmetry": "A1", "area_percent_of_strongest": 100, "kinetic_energy_and_motion": "Te 56%, Se 36%"}, {"frequency_cm-1": 149, "symmetry": "E", "area_percent_of_strongest": 13, "kinetic_energy_and_motion": "Te 60%, In 30%"}, {"frequency_cm-1": 149, "symmetry": "B1", "area_percent_of_strongest": 9, "kinetic_energy_and_motion": "Te 74%, Se 24%"}, {"frequency_cm-1": 156, "symmetry": "A1", "area_percent_of_strongest": 19, "kinetic_energy_and_motion": "Te 59%, In 40%"}, {"frequency_cm-1": 163, "symmetry": "E", "area_percent_of_strongest": 8, "kinetic_energy_and_motion": "In 59%, Te 38%"}, {"frequency_cm-1": 170, "symmetry": "B1", "area_percent_of_strongest": 18, "kinetic_energy_and_motion": "In 67%, Te 32%"}, {"frequency_cm-1": 219, "symmetry": "B1", "area_percent_of_strongest": 5, "kinetic_energy_and_motion": "In 57%, Se 34%; stretches In–Se"}, {"frequency_cm-1": 223, "symmetry": "E", "area_percent_of_strongest": 1, "kinetic_energy_and_motion": "Se 58%, In 40%; stretches In–Se"}, {"frequency_cm-1": 225, "symmetry": "A1", "area_percent_of_strongest": 4, "kinetic_energy_and_motion": "In 64%, Se 30%; stretches In–Se"}], "optical_modes_by_where_symmetry_allows_them": {"Raman": "5B1 + 2B2", "Raman and infrared": "4A1 + 7E", "neither Raman nor infrared": "2A2"}, "mean_electronic_permittivity": 6.02}, "ground_state": {"method": "r²SCAN+rVV10", "program": "dft", "energy_above_hull_meV_per_atom": 83, "magnetic_order": "none"}, "notes_on_the_results": {"notes": ["Its lines under 50 cm⁻¹ aren't counted among the strongest, in the shares or in the efficiencies. They lie close to the laser's own line, and their areas go nearly as the inverse square of an unsure frequency. As calculated, and in percent of the strongest line above 50 cm⁻¹, those areas are 2 at 26, 10 at 30 and under 1 at 37 cm⁻¹.", "In the vibration at 137 cm⁻¹, with the largest move of an atom taken as 0.1 Å, the first-order changes of length include +0.04 Å for In–Se (2.55 Å long) and +0.02 to +0.08 Å for In–Te (2.80 to 2.85 Å long, and changing most at 2.80).", "With a least direct gap of only 1.49 eV in r²SCAN+rVV10, the Raman strengths are rough, and in our test a gap of 1.2 eV gave ZnO the wrong strongest line. They grow fast as a gap narrows, so any error in the gap shows in them, and a laser of 2.33 eV that is near the real gap, or above it, gives other strengths, by resonance.", "Polar modes are given at their transverse frequencies, with only the Raman area that is scattered within about 15 cm⁻¹ of those. Their longitudinal and oblique waves scatter at other frequencies, up to 234 cm⁻¹, and are left out of the lines, the total and the shares.", "Its harmonic spectrum, by frozen waves, has a mode of 10i cm⁻¹ at q = (1/2, 0, 1/2), so the crystal may distort at 0 K, and all of this is for the undistorted structure."]}, "run_times": {"this_property": ["r²SCAN+rVV10 finite-difference Γ-point phonons with their ground state (10 atoms, 75 k-points): 1.8 min on 16 vCPUs (AMD EPYC).", "r²SCAN DFPT permittivity and Born charges with their ground state (10 atoms, 75 k-points, further k-points of its own for the field's response): 55 s on 16 vCPUs (AMD EPYC).", "r²SCAN DFPT Raman tensors and χ⁽²⁾ with their ground state (10 atoms, 3×3×3 k-mesh, 8×8×8 k-mesh for the density and further k-points of its own for the field's response): 7.8 min on 16 vCPUs (Intel Xeon).", "Together these used 2.8 vCPU-hours."]}}